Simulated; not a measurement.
{"formula": "C12H8Cl5NO", "space_group": "P-1", "property": "effective masses", "method": {"name": "r²SCAN+rVV10 without spin–orbit coupling or phonons, as the bare bands' conductivity masses, averaged over each edge's carriers at 300 K", "program": "The DFT code and BoltzTraP2 26.3.1"}, "notes": ["A carrier's mass is the harmonic mean over directions.", "The distance to the next band is the least at one k-point, among the states within 0.1 eV of the edge.", "A density-of-states mass gives the effective density of states at 300 K, and can lie under the conductivity mass where a band isn't parabolic.", "Values are capped at 50 mₑ. A heavier mass is only rough, and the interpolation's noise can make it far too light.", "Coordinates of k are in the reciprocal axes of the conventional cell.", "The remaining notes are on the crystal's structure and ground state.", "In a crystal of molecules, the gap in r²SCAN+rVV10 was typically 35 to 45% narrower than by G₀W₀ in our tests."], "structure": {"cell": {"a": 6.791, "b": 9.251, "c": 11.612, "alpha": 99.45, "beta": 104.98, "gamma": 105.15}, "sites": [["C", "2i", 0.0611, 0.324, 0.0483], ["C", "2i", 0.0898, 0.9019, 0.164], ["C", "2i", 0.1139, 0.1286, 0.9193], ["C", "2i", 0.1429, 0.7003, 0.0297], ["C", "2i", 0.2133, 0.4165, 0.4773], ["C", "2i", 0.2199, 0.8168, 0.1379], ["C", "2i", 0.2597, 0.0394, 0.8959], ["C", "2i", 0.2598, 0.3747, 0.5891], ["C", "2i", 0.2588, 0.5731, 0.4778], ["C", "2i", 0.3511, 0.4888, 0.6997], ["C", "2i", 0.3519, 0.6861, 0.5886], ["C", "2i", 0.402, 0.6471, 0.7025], ["H", "2i", 0.1289, 0.4129, 0.134], ["H", "2i", 0.1451, 0.9917, 0.2485], ["H", "2i", 0.2066, 0.9239, 0.911], ["H", "2i", 0.2385, 0.6306, 0.0052], ["H", "2i", 0.2596, 0.0237, 0.8007], ["H", "2i", 0.3794, 0.8406, 0.2014], ["H", "2i", 0.3919, 0.2565, 0.1249], ["H", "2i", 0.4234, 0.0972, 0.9573], ["O", "2i", 0.4859, 0.7584, 0.8049], ["N", "2i", 0.1857, 0.24, 0.0242], ["Cl", "2i", 0.0977, 0.2773, 0.3408], ["Cl", "2i", 0.2012, 0.6273, 0.3417], ["Cl", "2i", 0.2005, 0.183, 0.59], ["Cl", "2i", 0.3936, 0.4374, 0.8378], ["Cl", "2i", 0.4089, 0.8783, 0.5895]], "relaxed_in": "r²SCAN+rVV10", "starting_structure": "a measured one from the Crystallography Open Database"}, "values": {"electron_mass_mₑ": 8.2, "electron_masses_by_direction_mₑ": {"at 10° from a": 5.4, "at 10° from [01−1]": 9.4, "at 23° from [111]": 14}, "electron_density_of_states_mass_mₑ": 7.7, "effective_density_of_conduction_states_at_300_K_per_cm3": 5.4e+20, "conduction_bottom_at": "zone-boundary point k = (0.5, −0.5, 0)", "distance_to_the_next_conduction_band_eV": 0.01, "hole_mass_mₑ": 6.4, "hole_masses_by_direction_mₑ": {"along a": 2.7, "at 9° from [111]": 11, "at 19° from [01−1]": "over 50"}, "hole_density_of_states_mass_mₑ": 5.7, "effective_density_of_valence_states_at_300_K_per_cm3": 3.4e+20, "valence_top_at": "zone-boundary point k = (0, 0.5, −0.5)", "distance_to_the_next_valence_band_eV": 0.05}, "ground_state": {"method": "r²SCAN+rVV10", "program": "dft", "energy_above_hull_meV_per_atom": 266, "magnetic_order": "none"}, "notes_on_the_results": {"notes": ["Holes, whose edge lies at the zone-boundary point k = (0, 0.5, −0.5): 2.73 mₑ along a, 11.4 at 9° from [111] and 63 at 19° from [01−1], with a harmonic mean of 6.39. Their density-of-states mass, with all bands and valleys, is 5.71 mₑ. At the edge's own wavevector, the next band lies 0.12 eV lower. Among the states within 0.1 eV of the edge, that vertical distance falls to about 0.05 eV."], "on_the_method": {"known_error": "We have no test on crystals of molecules or on bands as narrow as its electrons' and holes', whose masses depend strongly on the functional, and whose real carriers often hop as small polarons."}}, "run_times": {"this_property": ["r²SCAN+rVV10 single point with band energies, 6 runs (54 atoms, 18 k-points): from 13 s (bands at 1 k-point) to 97 s (bands at 320 k-points) on 16 vCPUs, summing to 5.0 min.", "BoltzTraP2, band interpolation and Boltzmann transport (54 atoms, 8 bands, 350 irreducible k-points): 4 s on 4 vCPUs (AMD EPYC).", "Together these used 81 vCPU-minutes."]}}